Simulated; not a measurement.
{"formula": "BaCa3Rh", "space_group": "P6_3/mmc", "property": "Bader charges", "method": {"name": "r²SCAN, with Bader's analysis of the density", "program": "our DFT code", "known_error": "In our tests on over 100 crystals, our DFT code's and VASP's mean charges of an element differed by 0.01 e in the median, and by about 0.3 e at most, in perchlorates, where our DFT code's match a calculation with all the electrons."}, "notes": ["A Bader charge is not an oxidation state: in a salt it's usually smaller, and in an alloy it also counts how the atoms share the space.", "Our own script averages the atoms' charges, and gives any maximum of the density on a bond between two like atoms of a non-metal or metalloid to those atoms.", "The remaining notes are on the crystal's structure and ground state.", "r²SCAN can give a metal moments that are too large, or that the real one lacks, and can choose the wrong order."], "caution": "Some of these results are doubtful; see the notes after them.", "values": {"mean_charges_e": null}, "structure": {"cell": {"a": 8.259, "c": 6.474}, "sites": [["Ba", "2c", "1/3", "2/3", 0.25], ["Ca", "6h", 0.8416, 0.6832, 0.25], ["Rh", "2a", 0, 0, 0]], "relaxed_in": "r²SCAN", "starting_structure": "a calculated one from the Alexandria database"}, "ground_state": {"method": "r²SCAN", "program": "our DFT code", "energy_above_hull_meV_per_atom": 9, "magnetic_order": "ferromagnetic"}, "notes_on_the_results": {"notes": ["A run for this analysis departs from the ground state's: a moment differs by 0.68 μB. So one of the two isn't converged, or they are in different states. For that reason its figures, which follow, don't count as the crystal's values.", "Bader charges, in e, as each element's mean: Ba +0.68, Ca +0.65 and Rh −2.62.", "The atoms' regions have mean volumes, in Å³, of: Ba 45.0, Ca 31.5 and Rh 51.6."]}, "run_times": {"this_property": ["Our DFT code, r²SCAN single point with Bader charges, 2 runs (10 atoms, 288 k-points, spin-polarised): 41 to 42 s each on 16 vCPUs (AMD EPYC)."]}}